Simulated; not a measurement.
{"formula": "Y3Fe5O12", "space_group": "Ia-3d", "property": "the electronic and static permittivities, Born charges and optical vibrations at Γ", "method": {"name": "the dielectric response, starting from the crystal as relaxed in r²SCAN", "program": "our DFT code", "run_in": "PBEsol+U", "as_run": ["Perturbation theory here doesn't take r²SCAN with spin, so the crystal was relaxed again in PBEsol+U, with a U of 3.5 eV on Fe. Its cell is then 0.5% smaller, and its gap on the k-mesh is 1.60 eV."], "in_general": "Perturbation theory gives the electronic permittivity and Born charges, without dispersion corrections. Where it can't take the ground state's functional, the crystal is relaxed in another. Harmonic vibrations give the ions' part. Against measurements, r²SCAN's electronic permittivity was typically 5% off (HSE06's 2%), at worst 31% high or 66% low, and the top frequency 3%. Across 120 crystals, r²SCAN's static permittivity was typically 4% off below 20, and 21% above. Our DFT code gives the electrons' response and force constants. A repeat uses VASP. Our own scripts take slopes where VASP gives only forces or Berry phases, impose symmetry and sum rules, find the modes, and apply Gonze and Lee's formulas.", "caveats": ["In our tests on other crystals, without a U, PBEsol's electronic permittivity was typically 10% above measurement, and more at narrow gaps."]}, "notes": ["Our DFT code calculated the response to a field and the vibrations at Γ by perturbation theory in PBEsol+U, for the relaxed crystal, in its magnetic order."], "values": {"electronic_permittivity": 5.88, "static_permittivity": 18.2, "refractive_index": 2.426, "birefringence": 0, "lowest_optical_vibration_at_Γ_in_cm⁻¹": 95, "highest_vibration_at_Γ_without_the_longitudinal_shift_in_cm⁻¹": 706, "highest_vibration_at_Γ_with_the_longitudinal_shift_in_cm⁻¹": 706}, "structure": {"cell": {"a": 12.353}, "sites": [["Y", "24c", 0.125, 0, 0.25], ["Fe", "16a", 0, 0, 0], ["Fe", "24d", 0.375, 0, 0.25], ["O", "96h", 0.0273, 0.0566, 0.6505]], "relaxed_in": "r²SCAN", "starting_structure": "a measured one from the Crystallography Open Database"}, "notes_on_the_results": {"notes": ["Perturbation theory here doesn't take r²SCAN with spin, so the crystal was relaxed again in PBEsol+U, with a U of 3.5 eV on Fe. Its cell is then 0.5% smaller, and its gap on the k-mesh is 1.60 eV. In our tests on other crystals, without a U, PBEsol's electronic permittivity was typically 10% above measurement, and more at narrow gaps.", "Electronic permittivity ε∞, with the ions held: 5.88. Well below the gap and above the vibrations, the mean gives a refractive index of 2.426.", "Born charges in e, as means over directions: Y +3.93, Fe1 +4.13, Fe2 +2.83 (principal values +2.47, +2.47 and +3.54), O −2.38 (principal values −3.18, −2.05 and −1.90).", "Static permittivity, with the ions free and the cell held: 18.2. Of the 12.3 that the ions add to the mean, 3.07 comes from the vibration at 295 cm⁻¹ (kinetic energy 52% O, 30% Fe and 18% Y), 1.82 from that at 314 cm⁻¹ (74% O and 25% Fe) and 1.16 from that at 219 cm⁻¹ (36% Fe, 35% O and 28% Y). The lowest vibration that adds 0.1 or more is at 101 cm⁻¹ (70% Fe and 23% O), and adds 0.64. The polar vibrations' mean frequency, weighted by what each adds and taken over inverse squares, is 224 cm⁻¹.", "Optical vibrations at Γ, without the longitudinal shift, run from 95 to 706 cm⁻¹, and number 237. The lowest one's kinetic energy is 65% Y, 20% Fe and 14% O, and the highest one's 85% O and 14% Fe. With the field that a long polar wave brings, the polar vibrations reach 680 cm⁻¹ at most, so the highest frequency is still the 706 of one that isn't polar."]}, "run_times": {"this_calculation": ["Our DFT code, PBEsol+U single point, 2 runs (80 atoms, spin-polarised): 43 s (3×3×3 k-mesh) and 50 s (4×4×4 k-mesh) on 16 vCPUs (AMD EPYC).", "Our DFT code, PBEsol+U relaxation (80 atoms, 3×3×3 k-mesh, spin-polarised, 5 steps): 2.8 min on 16 vCPUs (AMD EPYC).", "Our DFT code, PBEsol+U single point with band energies, 3 runs (80 atoms, 4×4×4 k-mesh, spin-polarised): from 80 s (bands at 8 k-points) to 2.1 min (bands at 2 k-points) on 16 vCPUs, summing to 5.3 min.", "Our DFT code, PBEsol+U DFPT Γ-point phonons, permittivity and Born charges with their ground state (80 atoms, 3×3×3 k-mesh, 4×4×4 k-mesh for the field's response in a reduced basis, spin-polarised): 82 min on 32 vCPUs (Intel Xeon).", "Together these used 46 vCPU-hours."]}}